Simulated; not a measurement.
{"formula": "Nb2Ni", "space_group": "I4/mcm", "property": "electron–phonon coupling and superconductivity", "method": {"name": "Harmonic phonons and their coupling to the electrons by linear response in r²SCAN, without spin–orbit coupling, and then the isotropic Eliashberg equations, with an assumed μ* of 0.13, the conventional value (arXiv:cond-mat/9604124), which we take at the phonons' root mean square energy", "program": "dft", "known_error": "In our tests on 39 superconductors it gave 0.3 to 5.5 times the measured transition temperature, and typically 1.3 times, on 20 its λ was typically 1.5 times the value inferred from experiment, and a few metals that hardly superconduct, or don't, got transitions of up to 12 K."}, "notes": ["The mesh of phonons stands for a supercell 15 Å wide. The electrons' smearing of 0.4 eV, with which the phonons were calculated, can hide a weak charge-density wave. For the sums over the Fermi surface, the phonons and their coupling were interpolated onto a much denser mesh.", "Spin fluctuations are left out, and if they are strong here they would lower the transition, or remove it.", "In our test, V and two compounds of Ni got three to five times their measured transitions, and other crystals that are rich in V, Cr or Ni may too.", "Our own script gets the gap at 0 K, which is Δ and not 2Δ, from the isotropic transition by Mitrović's fit, the coherence length from that gap, and the penetration depth from λ and the plasma energy, as means over directions for a crystal without defects."], "caution": "The crystal's structure or ground state is in some doubt; see the notes after the results.", "structure": {"cell": {"a": 6.205, "c": 4.854}, "sites": [["Nb", "8h", 0.1581, 0.6581, 0], ["Ni", "4a", 0, 0, 0.25]], "relaxed_in": "r²SCAN", "starting_structure": "a guess, made by putting other elements into another crystal's structure, and relaxing or resizing it with learned potentials"}, "values": {"electron_phonon_coupling_lambda": 0.76, "lambda_by_the_element_that_moves": {"Nb": 0.59, "Ni": 0.17}, "three_lowest_branches_share_of_lambda_percent": 30, "most_strongly_coupled_share_of_the_zone_that_gives_half_of_lambda_percent": 46, "superconducting_temperature_K": 6.2, "superconducting_temperature_at_other_mu_star_K": {"0.10": 8.1, "0.16": 4.5}, "superconducting_temperature_anisotropic_K": 6.7, "superconducting_temperature_by_mcmillans_formula_K": 6.5, "superconducting_temperature_by_allen_and_dynes_formula_K": 6.8, "superconducting_gap_meV": 0.97, "gap_spread_percent": 34, "london_penetration_depth_nm": 67, "coherence_length_nm": 34, "sommerfeld_coefficient_with_phonon_enhancement_mJ_per_K2_per_mol_of_formula_units": 15, "states_of_both_spins_at_fermi_level_per_eV_per_atom": 1.17, "plasma_energy_eV": 3.9, "root_mean_square_fermi_speed_1e6_m_per_s": 0.28, "coupling_weighted_logarithmic_mean_phonon_energy_meV": 17, "coupling_weighted_root_mean_square_phonon_energy_meV": 20, "lambda_times_mean_square_phonon_energy_meV2": 290, "phonon_energy_below_which_half_of_lambda_lies_meV": 18, "highest_phonon_energy_meV": 40}, "ground_state": {"method": "r²SCAN", "program": "dft", "energy_above_hull_meV_per_atom": 0, "magnetic_order": "none"}, "notes_on_the_results": {"notes": ["The anisotropic transition temperature is from equations that let the gap vary over the Fermi surface, and follow the density of states away from the Fermi level. At a quarter of that temperature, the middle 90% of the states at the Fermi level have gaps of 0.84 to 1.20 meV, a spread of 34% of their mean.", "With an eighth of the points on the mesh for the Fermi surface, λ comes out within 1%, and the transition within 0.1 K. The full mesh's density of states is within 3% of the converged one. The phonons' own mesh wasn't refined. The phonons were calculated directly at none of the wavevectors that would double the primitive cell, so an instability there could be missed.", "The remaining notes are on the crystal's structure and ground state.", "Learned potentials relaxed some other structures of this formula and put them higher, and DFT didn't calculate them, so one may still be lower."]}, "run_times": {"this_property": ["r²SCAN single point, 2 runs (6 atoms): 3 s (96 k-points) and 7 s (10×10×10 k-mesh) on 4 vCPUs (AMD EPYC).", "r²SCAN relaxation (6 atoms, 8×8×8 k-mesh, 2 steps): 5 s on 4 vCPUs (AMD EPYC).", "r²SCAN DFPT electron–phonon coupling with its ground state, Boltzmann resistivity and Eliashberg equations (6 atoms, 6×6×6 k-mesh, 3×3×3 q-mesh, 18×18×18 fine k- and q-mesh): 20 min on 60 vCPUs (AMD EPYC).", "Together these used 20 vCPU-hours."]}}